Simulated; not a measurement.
{"material": "amorphous SiO₂/largely crystalline HfO₂ with an oxide layer of 75% V and 25% W", "family": "dipole layers between amorphous silica and largely crystalline hafnia", "design": {"dopant": "W", "codopant": "V", "share": 75}, "added_cations_1e14_per_cm2": {"V": 5.44, "W": 1.81}, "method": "Learned potentials made this structure. NEP89 quenched the two films, and PET-MAD relaxed them, and then, with every mass set to 25 u, melted the middle of the stack at 5000 K, held it at 3200 K for 4.5 ps, cooled it to 1400 K in 9 ps and then to 100 K, and relaxed it. r²SCAN at 500 eV (PAW, Γ point, dipole correction) then relaxed it for up to 12 steps, towards 0.12 eV/Å. Atoms tagged 0 stayed where the potentials put them, and those tagged 2 moved as one body. The undoped stacks' and crystalline oxides' values were calculated beforehand in the DFT code, with the same PAW files. A threshold shift is the vacuum step of a blank, which is the same stack with a layer of HfO₂, less this stack's.", "check_against_measurements": "This method missed its check: for six elements, differences between mean shifts were 0.32 V off, where 0.25 was allowed and predicting no change gives 0.44. That supports a large change's direction, and not its size. The other quantities are unchecked. No measured shift was compared for V. No measured shift was compared for W.", "limits": "There is no silicon channel, gate metal or fixed charge, and the layer was put at the interface by hand. The potentials have no explicit long-range electrostatics. PET-MAD's energies favour large dipoles more than r²SCAN's do, so it probably exaggerates differences between layers. The slab's free faces can set its gap. The melt's height is fixed by an assumed volume for each oxide, which the added thickness mostly repeats.", "note": "This is one small glass. Its step scatters from glass to glass by 0.6 to 1.2 V, depending on the layer, so only the mean of many is a prediction. A state's shares are as the DFT code divides it among the atoms, and another division would give other shares.", "zero_of_the_shifts": "The blank only adds HfO₂ to HfO₂, which should shift nothing, yet its vacuum step lies 0.26 ± 0.05 V from that of the stack with no layer, for an unknown cause. So the zero of these shifts is unsure by about that much, and those from the blank were mostly more negative than the measured ones. This layer's mean shift is negative from the blank and positive from the stack with no layer, so the calculation doesn't show which way it moves a threshold.", "threshold_shift_of_all_cells_V": {"mean": -0.19, "standard_error": 0.072, "cells": 119, "mean_from_the_stack_with_no_layer": 0.081}, "left_out_of_the_mean_because": "the gap was under 0.2 eV", "r2SCAN": {"vacuum_step_hafnia_less_silica_eV": -2.541, "slab_gap_eV": 0.013, "highest_filled_state_shares": {"O": 0.22, "Si": 0.01, "Hf": 0.02, "V": 0.63, "W": 0.12}, "lowest_empty_state_shares": {"O": 0.24, "Si": 0.01, "Hf": 0.02, "V": 0.67, "W": 0.07}, "threshold_shift_V": 1.113, "largest_force_left_eV_per_angstrom": 0.084, "dopants": {"V": {"effective_coordination_number": 3.43, "oxygen_bond_angstrom": 1.723, "share_of_its_oxygens_on_Si": 0.27, "share_of_its_oxygens_on_Hf": 0.32}, "W": {"effective_coordination_number": 3.92, "oxygen_bond_angstrom": 1.805, "share_of_its_oxygens_on_Si": 0.38, "share_of_its_oxygens_on_Hf": 0.25}}, "Si_O_Si_bridges": 42, "oxygens_on_one_Si": 12, "O_O_bonds": 1}, "structure_from_the_learned_potentials": {"cell_angstrom": [10.5, 10.5, 30.0], "elements": "O Si Si Si O O O Si O O O Si Si O Si O Si Si Si O Si O O Si O O O Si Si O O O O O Si O O Si O O Si O O O O Si O O Si O O O O Si O Si O O O Si Si O O Si O O O O O O O O O O O O O O O Hf O O O Hf O O O Hf O O Hf O Hf O O O O Hf O O O Hf O O Hf O O Hf Hf Hf O O O Hf O Hf O O O O O Hf Hf Hf Hf O O O Hf Hf O O Hf O O O Hf Hf Hf O Hf O O O O V V O O O O O O O V O O O O W W O V O O O V O O O V O O", "tags": "00111100000110111001000110100110001110100111110011010100111110001101111012212111111212121221211121122221122121122121221212122111122212221121222111111111111111111111111111111", "positions_angstrom": [[3.377, 3.662, 5.77], [4.443, 4.417, 6.754], [7.15, 6.544, 8.934], [0.414, 10.468, 16.069], [7.699, 6.87, 12.103], [1.755, 6.437, 11.514], [4.053, 10.207, 8.218], [3.452, 9.07, 7.216], [10.32, 10.194, 5.583], [0.429, 7.787, 6.867], [9.6, 4.135, 7.081], [3.56, 9.092, 11.824], [4.83, 0.965, 10.074], [0.727, 4.237, 5.126], [3.634, 4.273, 14.105], [4.674, 2.543, 10.473], [0.957, 7.817, 11.133], [1.226, 7.245, 8.215], [0.24, 4.218, 8.2], [3.688, 5.412, 13.005], [5.361, 7.169, 6.698], [0.87, 9.965, 8.038], [9.397, 2.346, 5.093], [8.452, 8.002, 11.209], [0.744, 1.248, 9.917], [4.699, 8.564, 6.312], [8.227, 1.638, 11.364], [9.644, 3.925, 5.494], [10.428, 0.563, 8.713], [1.962, 9.027, 11.524], [9.002, 0.069, 9.343], [4.219, 6.012, 6.631], [7.773, 5.666, 7.726], [6.551, 6.678, 5.706], [0.757, 2.733, 10.544], [3.794, 0.998, 8.758], [10.283, 3.652, 9.613], [0.819, 9.331, 6.538], [9.631, 9.39, 16.191], [2.749, 7.837, 8.053], [1.814, 3.294, 5.973], [8.244, 7.526, 9.646], [5.925, 0.574, 14.767], [8.634, 1.148, 17.455], [6.344, 4.68, 12.703], [3.366, 6.168, 11.601], [6.019, 4.172, 6.361], [0.948, 5.666, 8.311], [7.856, 0.339, 10.462], [6.392, 0.628, 9.805], [9.992, 1.498, 7.46], [9.986, 8.002, 11.775], [1.41, 1.772, 5.562], [3.73, 3.731, 9.837], [2.364, 9.515, 6.087], [7.235, 5.285, 6.216], [4.129, 7.601, 11.457], [2.244, 3.322, 10.4], [0.635, 7.846, 9.57], [8.868, 2.913, 12.126], [7.288, 5.385, 11.588], [4.112, 3.984, 8.278], [5.928, 7.349, 8.226], [10.37, 1.303, 5.879], [6.631, 5.551, 10.115], [0.011, 2.763, 12.011], [1.483, 3.366, 7.571], [7.809, 9.483, 11.37], [4.288, 10.338, 11.118], [8.524, 4.35, 11.458], [3.932, 5.202, 10.465], [8.346, 4.826, 5.1], [0.846, 7.404, 16.773], [3.301, 5.362, 23.09], [10.3, 0.111, 23.087], [8.434, 1.549, 21.225], [6.8, 7.889, 22.9], [0.325, 5.18, 15.068], [0.29, 1.408, 15.262], [3.293, 8.271, 20.789], [6.645, 4.366, 19.268], [1.647, 1.54, 21.24], [3.394, 1.111, 15.119], [10.301, 3.888, 24.475], [1.784, 5.162, 17.454], [8.549, 2.594, 24.847], [8.759, 4.046, 20.599], [1.551, 1.225, 23.369], [1.13, 0.057, 17.481], [5.05, 7.847, 24.855], [3.301, 3.887, 24.472], [3.308, 1.607, 19.248], [5.052, 1.224, 23.369], [10.321, 1.291, 19.477], [1.363, 9.273, 20.662], [6.804, 9.689, 19.241], [3.299, 2.636, 22.886], [8.475, 0.293, 19.558], [5.127, 1.573, 21.079], [1.554, 5.034, 24.906], [3.301, 0.109, 23.084], [8.551, 6.48, 23.387], [1.55, 2.594, 24.84], [7.23, 5.106, 15.13], [1.677, 5.651, 19.465], [8.551, 10.291, 24.903], [10.302, 5.364, 23.094], [6.776, 8.254, 20.805], [10.3, 9.144, 24.482], [1.712, 0.342, 19.377], [3.64, 8.532, 16.123], [5.051, 2.593, 24.841], [10.293, 2.64, 22.888], [8.302, 5.552, 19.239], [5.051, 5.033, 24.905], [10.2, 8.03, 20.815], [10.292, 7.891, 22.901], [8.548, 7.848, 24.862], [4.998, 4.115, 21.109], [6.799, 2.637, 22.887], [5.045, 6.859, 21.265], [8.55, 1.227, 23.372], [6.764, 3.019, 20.826], [5.053, 6.476, 23.383], [6.802, 3.886, 24.475], [5.038, 9.36, 20.992], [5.223, 0.564, 17.301], [1.342, 4.005, 20.562], [5.016, 0.26, 19.383], [3.301, 9.142, 24.478], [6.803, 5.362, 23.092], [1.552, 10.29, 24.9], [10.287, 2.726, 20.86], [5.05, 10.289, 24.901], [1.548, 7.848, 24.854], [8.553, 5.035, 24.907], [5.056, 5.613, 19.645], [3.316, 2.896, 20.775], [6.801, 9.142, 24.481], [1.465, 6.773, 21.219], [1.551, 6.477, 23.383], [6.802, 0.109, 23.087], [3.298, 7.887, 22.898], [8.547, 6.723, 21.113], [8.726, 3.878, 17.838], [7.726, 2.536, 17.574], [2.822, 8.667, 14.782], [6.726, 6.871, 19.31], [3.816, 9.198, 13.443], [6.682, 2.679, 16.177], [3.3, 6.849, 19.367], [3.372, 9.597, 19.18], [3.179, 5.048, 15.484], [6.936, 1.817, 19.134], [6.784, 3.896, 14.24], [4.931, 5.415, 17.494], [1.954, 0.844, 12.693], [2.337, 3.281, 13.865], [3.97, 2.936, 16.89], [9.794, 7.982, 17.406], [1.917, 1.528, 14.239], [3.39, 4.319, 19.181], [1.508, 5.956, 15.725], [8.598, 9.339, 21.06], [8.505, 6.816, 17.285], [4.945, 3.369, 14.404], [5.189, 1.442, 15.855], [8.226, 2.997, 13.637], [1.424, 9.833, 14.938], [9.703, 9.072, 18.882], [3.596, 4.463, 17.269], [10.308, 6.598, 19.12], [2.008, 7.165, 14.464]]}, "structure_after_r2SCAN": {"cell_angstrom": [10.5, 10.5, 30.0], "elements": "O Si Si Si O O O Si O O O Si Si O Si O Si Si Si O Si O O Si O O O Si Si O O O O O Si O O Si O O Si O O O O Si O O Si O O O O Si O Si O O O Si Si O O Si O O O O O O O O O O O O O O O Hf O O O Hf O O O Hf O O Hf O Hf O O O O Hf O O O Hf O O Hf O O Hf Hf Hf O O O Hf O Hf O O O O O Hf Hf Hf Hf O O O Hf Hf O O Hf O O O Hf Hf Hf O Hf O O O O V V O O O O O O O V O O O O W W O V O O O V O O O V O O", "tags": "00111100000110111001000110100110001110100111110011010100111110001101111012212111111212121221211121122221122121122121221212122111122212221121222111111111111111111111111111111", "positions_angstrom": [[3.377, 3.662, 5.77], [4.443, 4.417, 6.754], [7.151, 6.549, 8.93], [0.478, 11.093, 16.094], [7.692, 6.855, 12.08], [1.803, 6.558, 11.537], [4.053, 10.207, 8.218], [3.452, 9.07, 7.216], [10.32, 10.194, 5.583], [0.429, 7.787, 6.867], [9.6, 4.135, 7.081], [3.52, 9.271, 11.752], [4.9, 1.065, 9.99], [0.727, 4.237, 5.126], [3.656, 4.776, 14.203], [4.736, 2.624, 10.417], [0.961, 7.902, 11.139], [1.226, 7.245, 8.215], [0.24, 4.218, 8.2], [3.86, 5.864, 13.063], [5.361, 7.169, 6.698], [0.87, 9.965, 8.038], [9.397, 2.346, 5.093], [8.445, 8.002, 11.211], [0.767, 1.267, 9.903], [4.699, 8.564, 6.312], [8.312, 1.635, 11.442], [9.644, 3.925, 5.494], [10.428, 0.563, 8.713], [1.905, 9.171, 11.512], [9.03, 0.073, 9.385], [4.219, 6.012, 6.631], [7.773, 5.666, 7.726], [6.551, 6.678, 5.706], [0.793, 2.747, 10.545], [4.043, 1.097, 8.537], [10.3, 3.646, 9.613], [0.819, 9.331, 6.538], [9.634, 10.134, 16.272], [2.749, 7.837, 8.053], [1.814, 3.294, 5.973], [8.236, 7.537, 9.642], [5.917, 1.242, 14.855], [8.663, 1.867, 17.618], [6.344, 4.62, 12.638], [3.424, 6.361, 11.581], [6.019, 4.172, 6.361], [0.948, 5.666, 8.311], [7.904, 0.362, 10.521], [6.463, 0.687, 9.846], [9.992, 1.498, 7.46], [9.978, 8.027, 11.761], [1.41, 1.772, 5.562], [3.752, 3.803, 9.853], [2.364, 9.515, 6.087], [7.235, 5.285, 6.216], [4.111, 7.808, 11.298], [2.272, 3.351, 10.389], [0.649, 7.858, 9.569], [8.915, 2.961, 12.16], [7.292, 5.363, 11.563], [4.112, 3.984, 8.278], [5.928, 7.349, 8.226], [10.37, 1.303, 5.879], [6.631, 5.542, 10.094], [0.068, 2.814, 12.028], [1.483, 3.366, 7.571], [7.813, 9.487, 11.392], [4.21, 10.496, 10.98], [8.556, 4.358, 11.418], [3.929, 5.26, 10.529], [8.346, 4.826, 5.1], [0.67, 7.995, 16.738], [3.241, 6.25, 23.192], [10.24, 0.998, 23.188], [8.396, 2.384, 21.336], [6.74, 8.777, 23.001], [0.2, 5.608, 15.248], [0.356, 1.982, 15.214], [3.229, 9.113, 20.874], [6.586, 5.215, 19.387], [1.595, 2.392, 21.369], [3.383, 1.792, 15.276], [10.241, 4.776, 24.577], [1.787, 5.865, 17.574], [8.489, 3.482, 24.948], [8.711, 4.884, 20.711], [1.49, 2.112, 23.471], [1.132, 0.795, 17.539], [4.989, 8.734, 24.957], [3.241, 4.774, 24.574], [3.222, 2.433, 19.35], [4.992, 2.111, 23.471], [10.304, 2.127, 19.594], [1.316, 10.117, 20.77], [6.765, 10.533, 19.381], [3.239, 3.523, 22.988], [8.454, 1.112, 19.624], [5.073, 2.421, 21.176], [1.494, 5.922, 25.008], [3.24, 0.996, 23.185], [8.49, 7.368, 23.488], [1.49, 3.482, 24.942], [7.515, 5.474, 14.812], [1.641, 6.46, 19.52], [8.491, 11.178, 25.005], [10.241, 6.252, 23.196], [6.735, 9.109, 20.898], [10.239, 10.031, 24.584], [1.651, 1.148, 19.428], [3.591, 8.755, 16.066], [4.99, 3.48, 24.943], [10.233, 3.527, 22.99], [8.244, 6.368, 19.299], [4.991, 5.921, 25.007], [10.15, 8.856, 20.884], [10.231, 8.778, 23.002], [8.488, 8.735, 24.963], [4.956, 4.953, 21.231], [6.739, 3.525, 22.989], [4.976, 7.699, 21.384], [8.49, 2.115, 23.474], [6.722, 3.849, 20.894], [4.992, 7.363, 23.485], [6.742, 4.774, 24.576], [4.978, 10.188, 21.09], [5.182, 1.326, 17.438], [1.292, 4.842, 20.652], [4.963, 1.093, 19.432], [3.24, 10.03, 24.58], [6.742, 6.25, 23.193], [1.492, 11.177, 25.002], [10.238, 3.57, 20.95], [4.989, 11.177, 25.003], [1.488, 8.735, 24.955], [8.492, 5.923, 25.009], [5.004, 6.455, 19.748], [3.267, 3.73, 20.859], [6.74, 10.029, 24.583], [1.42, 7.612, 21.328], [1.49, 7.364, 23.485], [6.741, 0.997, 23.188], [3.238, 8.775, 23.0], [8.498, 7.573, 21.244], [8.71, 4.696, 17.993], [7.782, 3.297, 17.635], [2.784, 9.058, 14.735], [6.675, 7.715, 19.437], [3.823, 9.43, 13.349], [6.801, 3.324, 16.162], [3.237, 7.686, 19.467], [3.32, 10.417, 19.274], [3.105, 5.574, 15.534], [6.92, 2.653, 19.215], [6.91, 4.133, 14.286], [4.855, 6.3, 17.61], [2.21, 1.216, 12.733], [2.4, 3.788, 13.787], [4.142, 3.738, 17.119], [9.733, 8.708, 17.489], [1.991, 2.035, 14.208], [3.372, 5.143, 19.311], [1.362, 6.509, 15.78], [8.569, 10.174, 21.168], [8.404, 7.567, 17.394], [4.947, 3.888, 14.603], [5.192, 2.162, 15.907], [8.293, 3.116, 13.662], [1.536, 10.404, 15.045], [9.7, 9.862, 18.982], [3.598, 5.242, 17.349], [10.265, 7.394, 19.225], [1.808, 7.685, 14.413]]}, "run_times": ["melt and quench of 2 cells with the learned potential PET-MAD, 64 runs (173 atoms): 3,516 to 6,441 s each on 4 vCPUs (AMD EPYC).", "r²SCAN relaxation, 128 runs (173 atoms): 107 to 1,546 s each on 16 vCPUs (AMD EPYC, Intel Xeon).", "HSE06 single point, 4 runs (173 atoms): 647 to 3,188 s each on 16 vCPUs (AMD EPYC, Intel Xeon)."]}